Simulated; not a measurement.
{"formula": "Ni2PdPt", "space_group": "P4/mmm", "property": "band gap", "method": {"name": "HSE06, without phonons or spin–orbit coupling", "program": "dft", "known_error": "In our tests HSE06 closed several narrow gaps, of up to 0.3 eV, and an optical one of 0.75 eV. A zero can also be false where the real crystal has a lower symmetry."}, "notes": ["The remaining notes are on the crystal's structure and ground state.", "r²SCAN can give a metal moments that are too large, or that the real one lacks, and can choose the wrong order."], "values": {"band_gap_eV": 0.0}, "structure": {"cell": {"a": 3.826, "c": 3.553}, "sites": [["Ni", "2e", 0, 0.5, 0.5], ["Pd", "1a", 0, 0, 0], ["Pt", "1c", 0.5, 0.5, 0]], "relaxed_in": "r²SCAN", "starting_structure": "a calculated one from the Alexandria database"}, "ground_state": {"method": "r²SCAN", "program": "dft", "energy_above_hull_meV_per_atom": 31, "band_gap_eV": 0.0, "band_gap_with_spin_orbit_eV": 0.0, "magnetic_order": "ferromagnetic"}, "notes_on_the_results": {"notes": ["Neither spin has a gap at the Fermi level in HSE06."]}, "run_times": {"this_property": ["HSE06 single point with band energies (4 atoms, 250 k-points, bands at 12 k-points, spin-polarised): 3.6 min on 16 vCPUs (AMD EPYC).", "HSE06 single point (4 atoms, 250 k-points, spin-polarised): 3.2 min on 16 vCPUs (AMD EPYC).", "Together these used 1.8 vCPU-hours."]}}